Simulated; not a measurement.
{"step": "SiH2I2* → SiHI2* + H*", "covered_by": "Si*, 18 in the cell, or 16.1 a nm²", "face": "CoSi₂(111)", "about": "Part of a network of reactions for the thermal atomic layer deposition of CoSi2 on itself. The slab was cut from the crystal at rev-vdW-DF2's lattice (a = 5.349 Å), and is 10.7 Å thick, with its lowest 50% of atoms held and Si outermost. In rev-vdW-DF2 it had the lowest surface energy of 18 endings of 9 low-index faces that aren't polar, each in its smallest cell, at chemical potentials midway between those of the film's equilibria with its two neighbouring solids. In rev-vdW-DF2's tests of this slab with Cl, CO and an adatom, a finer k-mesh than the energies' moved an energy of adsorption by up to 0.02 eV (1.6%), a wider cell (where the site was the same) by 0.01 eV (1.2%), and more held layers by 0.09 eV (7.5%), where the percentages are of those energies' mean size.", "method": "Plane-wave PAW DFT in our DFT code. rev-vdW-DF2 made the structures and vibrations, from starts that learned potentials proposed, and r²SCAN+rVV10, optB88-vdW and RPBE are single points on those structures. optB88-vdW is close kin to rev-vdW-DF2, so their agreement shows little. RPBE has no dispersion, so it binds large fragments too weakly, to the slab and to each other. A star marks what is adsorbed. Energies are electronic, with no zero-point energy unless they say so. PET-MAD ran with D3 dispersion. The slab is Co36Si72, with its lowest 54 atoms held, in a cell of 1.12 nm² by 30 Å, with a dipole correction. Its k-mesh is 2×2 shifted for structures and 3×3 shifted for energies, which are extrapolated from a Gaussian smearing of 0.2 eV. Each energy had a search for lower electronic states. rev-vdW-DF2's also tested for a magnet, and the other methods have spin only where it found one. In a bond or a structure the slab's atoms are marked (s) and the layer's (l), and z is from the slab's highest atom under the layer alone. Atoms count as bonded within 1.22 times the sum of their covalent radii plus 0.1 Å, and hollows of different stacking aren't told apart. Wavenumbers are with the slab held still, so by the reduced mass the stretch of a bond to one of its atoms is too low, by up to about half where that atom is much the lighter. The layer is held still too, so the stretch of a heavy atom's bond to one of its light atoms can be several times too low. The layer serves as the surface. Its atoms stay near their places in the lowest arrangement found in which all touch the slab, and none of the slab's moves by over about 1.8 Å. Each energy is taken against that layer alone. Whatever the equation names is added to the whole layer. Whether such a layer would form, or last at a process's temperature, isn't tested here. Each reactant and product is at its lowest found, in a cell of its own with the whole layer. But SiH2I2* was sought by landing the free molecule, so a lower form may lie behind a barrier. A path may pass through such a form, and the values still count from the given one.", "the_layer_alone_in_rev-vdW-DF2": {"copies_by_their_bonds": {"Si to 1 Si": 9, "Si to 1 Co and 3 Si": 9}, "contacts_of_bonding_length_between_copies": {"Si–Si": 27}}, "search": "The learned potential PET-MAD began 18 scans and 40 guesses with the bonds half made, and refined the lowest. DFT tried 3 of its lowest paths, and a lower one may exist. Moves between sites are taken to be faster than the step.", "known_errors": ["Against 15 barriers of small molecules on Ru, Rh, Ir and NiAl, derived from measurements (three are those of functionals that match molecular beams, one of them RPBE), the mean absolute error was 0.41 eV (46% of the mean size) in rev-vdW-DF2, 0.50 (55%) in r²SCAN+rVV10, 0.35 (39%) in optB88-vdW and 0.16 (18%) in RPBE. On average rev-vdW-DF2 put the 7 from the gas 0.56 eV (77%) too low, the 5 splittings on the surface 0.29 eV (31%) too low and the 3 recombinations 0.28 eV (22%) too high. In rev-vdW-DF2, 29 differences between them of over 0.2 eV (0.87 on average) were 58% off, and 86% had the right sign. So rev-vdW-DF2 missed our pass mark (0.2 eV and 25%, with differences under 50% off and 85% right in sign). RPBE met it. Trends between faces are barely tested. No measured case had a halogen, a precursor or a large ligand, or was on Mo or a silicide.", "That check is of clean faces. Among spectators only two values were checked, water's binding among O on Ru and CO's barrier to burning among O on Rh (with 0.44 of a layer, against the measured 0.5), and the mean absolute error was 0.18 eV (20% of the mean size) in rev-vdW-DF2, 0.33 (37%) in r²SCAN+rVV10, 0.18 (21%) in optB88-vdW and 0.27 (30%) in RPBE. These are too few for a pass.", "A lower arrangement may exist. A fragment that is no step's reactant has seldom had such a start.", "Of 161 random states and tops on covered faces, a search twice as long from another seed found one lower by over 0.1 eV for 29 (18%), by 1.12 eV at most, and only a higher one for 25. It found one for 1 of the 2 that had none.", "In 14 random cases with no spin in the narrower cells, VASP's r²SCAN+rVV10 gave the saddles' heights over their two ends within 0.008 eV of this program's on average (1.0% of their mean size), and 0.04 eV at worst."], "outcome": "The top is a saddle that was converged on DFT's forces, with a negative curvature along its mode. DFT relaxations from its two sides gave the structures before and after it. Those could stop at 0.05 eV/Å, so either may be a shelf and no true minimum.", "top_above_the_reactants_eV": {"covered": {"rev-vdW-DF2": 0.49, "r²SCAN+rVV10": 0.46, "optB88-vdW": 0.58, "RPBE": 0.59, "range": "0.13 eV, 25% of their mean size (0.12 eV without RPBE)"}, "clean": {"rev-vdW-DF2": 0.33, "r²SCAN+rVV10": 0.27, "optB88-vdW": 0.37, "RPBE": 0.25}}, "top_above_the_free_molecule_eV": {"covered": {"rev-vdW-DF2": -0.02, "r²SCAN+rVV10": -0.06, "optB88-vdW": -0.04, "RPBE": 0.83, "range": "0.89 eV, 375% of their mean size (0.04 eV without RPBE)", "signs": "differ, but only by RPBE's"}, "clean": {"rev-vdW-DF2": -0.2, "r²SCAN+rVV10": -0.27, "optB88-vdW": -0.26, "RPBE": 0.49}}, "top_above_the_products_eV": {"covered": {"rev-vdW-DF2": 1.36, "r²SCAN+rVV10": 1.53, "optB88-vdW": 1.43, "RPBE": 1.34, "range": "0.19 eV, 13% of their mean size (0.17 eV without RPBE)"}, "clean": {"rev-vdW-DF2": 1.51, "r²SCAN+rVV10": 1.68, "optB88-vdW": 1.37, "RPBE": 1.18}}, "reaction_energy_eV": {"covered": {"rev-vdW-DF2": -0.87, "r²SCAN+rVV10": -1.07, "optB88-vdW": -0.86, "RPBE": -0.76, "range": "0.31 eV, 35% of their mean size (0.21 eV without RPBE)", "signs": "agree"}, "clean": {"rev-vdW-DF2": -1.18, "r²SCAN+rVV10": -1.42, "optB88-vdW": -1.0, "RPBE": -0.93}}, "rise_of_the_top_from_the_clean_face_eV": {"rev-vdW-DF2": 0.18, "r²SCAN+rVV10": 0.2, "optB88-vdW": 0.22, "RPBE": 0.34, "range": "0.16 eV, 68% of their mean size (0.04 eV without RPBE)", "signs": "agree"}, "rates": {"about": "By transition-state theory, at kT/h over the highest in free energy of the top and the two sides, with no tunnelling, diffusion or count of equivalent paths. Where two fragments meet, a constant is per site, and is to be multiplied by both coverages. The adsorbate's atoms vibrate harmonically on a rigid slab, with imaginary modes and those under 50 cm⁻¹ raised to that, which understates the entropy of what is loosely bound. They leave out the layer's own vibrations and the entropy of its arrangements.", "°C": [200, 300, 400], "forward": {"rev-vdW-DF2_zero_point_change_to_the_top_eV": -0.11, "rev-vdW-DF2_prefactor_over_the_top_at_300_°C_per_s": "2.7e+12", "log10_rate_constant_per_s": {"rev-vdW-DF2": [8.3, 9.1, 9.6], "r²SCAN+rVV10": [8.7, 9.4, 9.9], "optB88-vdW": [7.5, 8.4, 9.0], "RPBE": [7.4, 8.3, 9.0], "range": [1.3, 1.1, 0.9], "range_without_RPBE": [1.2, 1.0, 0.9]}}, "backward": {"rev-vdW-DF2_zero_point_change_to_the_top_eV": -0.1, "rev-vdW-DF2_prefactor_over_the_top_at_300_°C_per_s": "9.4e+12", "log10_rate_constant_per_s": {"rev-vdW-DF2": [-0.5, 1.9, 3.6], "r²SCAN+rVV10": [-2.4, 0.3, 2.3], "optB88-vdW": [-1.3, 1.2, 3.0], "RPBE": [-0.4, 2.0, 3.7], "range": [2.0, 1.7, 1.4], "range_without_RPBE": [1.9, 1.6, 1.3]}}, "from_the_gas": {"about": "Of an ideal gas that is trapped at every collision, and then either leaves or takes this step, on 15 sites a nm².", "collisions_per_site_and_s_at_10_Pa": [4800.0, 4400.0, 4000.0], "log10_chance_per_collision": {"rev-vdW-DF2": [-3.5, -3.5, -3.4], "r²SCAN+rVV10": [-3.0, -3.1, -3.1], "optB88-vdW": [-3.3, -3.3, -3.3], "RPBE": [-12.5, -10.9, -9.8], "range": [9.5, 7.8, 6.7], "range_without_RPBE": [0.5, 0.4, 0.3]}}}, "in_rev-vdW-DF2": {"apart": {"SiH2I2*": "no bond to the slab", "H*": "H to 1 Si", "SiHI2*": "Si to 1 Si"}, "along_the_path": {"before": {"eV_against_the_top_on_the_structures_mesh": -0.37, "parting_Si2–H3_Å": 1.49, "bonded": "no bond to the slab"}, "top": {"eV_against_the_top_on_the_structures_mesh": 0.0, "parting_Si2–H3_Å": 1.73, "bonded": "Si to 1 Si; H to 1 Si"}, "after": {"eV_against_the_top_on_the_structures_mesh": -1.3, "parting_Si2–H3_Å": 4.25, "bonded": "Si to 1 Si; H to 1 Si"}}, "at_the_top": {"bonds_to_the_slab_Å": {"Si2–Si(l)": [2.62], "H3–Si(l)": [1.74]}, "own_bonds_Å": {"I1–Si2": 2.49, "Si2–H3": 1.73, "Si2–H4": 1.5, "Si2–I5": 2.55}, "bader_charge_e": -0.33, "bader_charges_e": {"I1": -0.46, "Si2": 1.63, "H3": -0.45, "H4": -0.6, "I5": -0.44}, "work_function_eV": {"the_layer_alone": 5.13, "with_it": 5.42}, "wavenumbers_cm-1": "327i 13 19 25 43 55 104 217 288 320 579 686 729 1013 2055", "structure_Å": "I1 0.00 0.00 5.99; Si2 1.55 1.54 4.80; H3 0.48 2.48 3.81; H4 2.95 1.05 4.99; I5 1.74 3.68 6.17; Si(l) 1.49 0.18 2.56; Si(l) -0.34 3.32 2.52"}}, "notes": ["SiH2I2* is taken as it lands from the gas, with no full bond from its Si to the slab. A form with one may be much lower, and may be the one in which it lands on another face.", "On the clean face, the saddle's mode hardly changes the reacting Si–H distance, so it's mainly another motion, such as a turn, a slide or an approach to the slab.", "The two faces' tops are bound in unlike ways, so their difference includes a change of path.", "In RPBE the reactant lies above the free molecule at this structure, so barriers and rates from that state mean little there."], "doubts": ["Some of these results are doubtful; see the notes after them."], "notes_on_the_results": {"doubts": ["In rev-vdW-DF2 2 of 6 starts of SiHI2* on the clean face didn't stay as they were. The lowest of those became SiHI* + I*, 0.36 eV below the given state, which may be short-lived."]}, "run_times": ["a search for a fragment's layers with the learned potential PET-MAD (134 atoms): 4,875 s on 16 vCPUs (AMD EPYC).", "anneals by molecular dynamics, and relaxations with a learned potential, and not DFT (126 atoms): 145 s on one shared H100.", "relaxations with a learned potential, and not DFT (126 atoms): 2 s on one shared H100.", "rev-vdW-DF2 relaxation of a slab in our DFT code, 2 runs (126 atoms): 55 to 87 s each on 16 vCPUs (AMD EPYC).", "rev-vdW-DF2 single point on a slab in our DFT code, with a search for lower electronic states, 4 runs (126 to 131 atoms): 33 to 633 s each on 16 vCPUs (AMD EPYC, Intel Xeon).", "a search for a fragment's poses with the learned potential PET-MAD (131 atoms): 696 s on 16 vCPUs (AMD EPYC).", "a search for a step's saddles with the learned potential PET-MAD (131 atoms): 2,523 s on 16 vCPUs (AMD EPYC).", "rev-vdW-DF2 search for a saddle and its ends in our DFT code, with the learned potential PET-MAD choosing the steps (131 atoms): 1,926 s on 16 vCPUs (Intel Xeon).", "r²SCAN+rVV10 single point on a slab in our DFT code, with a search for lower electronic states, 2 runs (126 to 131 atoms): 220 to 357 s each on 16 vCPUs (AMD EPYC, Intel Xeon).", "optB88-vdW single point on a slab in our DFT code, with a search for lower electronic states, 2 runs (126 to 131 atoms): 64 to 112 s each on 16 vCPUs (AMD EPYC, Intel Xeon).", "RPBE single point on a slab in our DFT code, with a search for lower electronic states, 2 runs (126 to 131 atoms): 47 to 60 s each on 16 vCPUs (AMD EPYC).", "rev-vdW-DF2 force constants of an adsorbate by finite differences in our DFT code (131 atoms): 1,510 s on 16 vCPUs (Intel Xeon)."]}